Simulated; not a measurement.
{"material": "amorphous Si₆₀Al₄₀ oxynitride with 16% N", "family": "silicate glasses and oxynitrides", "design": {"base": "Al", "second": "Si", "second_percent": 60, "third": null, "third_percent": 0, "fourth": null, "fourth_percent": 0, "nitrogen": 16}, "nominal_atomic_percent": {"Al": 15.0, "N": 10.0, "O": 52.5, "Si": 22.5}, "method": "One cell of this glass, which learned potentials quenched from the melt and DFT then relaxed. One cell's values scatter about the glass's. Springs kept the hot anions from pairing. So fast a quench leaves more disorder than a real glass has, and the composition may really crystallise or unmix. VASP then calculated the cells in r²SCAN+rVV10 at one k-point, without spin. A cell counts as relaxed if no force is over 0.15 eV/Å. A learned potential proposes how the ions follow a strain or a field, and directions in which it slides are pinned. That can leave one cell's modulus a fifth too high. The moduli are Voigt's averages, an upper bound. Neighbours are counted within 1.32 times the cation's usual distance to its three nearest anions, and their means are over the cations. The mean bond length averages each kind of bond's median. The formation energy is from the elements' crystals and molecules, whose runs had their own cutoff and k-meshes, with no correction. The electrons' responses are plain r²SCAN's. The spectrum is of independent electrons on a finer mesh, with the empty bands raised by HSE06's shift. Tauc's line is fitted where α is 30,000 to 200,000 per cm, and no gap is given where it ends well below the cells' lowest transitions. The index is at 633 nm, from ε∞ in a finite field, with that spectrum's dispersion.", "check_against_measurements": {"summary": "Against measurements on dense films and bulk glasses of oxides and oxynitrides, this method's mean error, and its root-mean-square error in a change, were: density 1% low and 5% (45 cases); Young's modulus 18% low and 21% (29 cases); index 1% high and 3% (34 cases); dielectric constant κ 3% low and 37% (76 cases); Tauc gap 13% low and 23% (31 cases, and 1 with no value). Over amorphous materials of all sorts, they were 1% high and 2% for 50 bond lengths, and 1% high and 13% for 53 coordination numbers. No formation energy or thermal conductivity was compared.", "properties": {"density": {"bar": "met", "least_change_taken_as_resolved": "12%"}, "Young's modulus": {"bar": "missed, with an error in a change of 21% (23% among films), against a bar of 11% and 64% for predicting no change", "least_change_taken_as_resolved": "26%"}, "refractive index": {"bar": "missed, with an error in a change of 4.1% among films, against a bar of 3.5% and 19% for predicting no change", "least_change_taken_as_resolved": "7%"}, "dielectric constant κ": {"bar": "missed, with an error in a change of 37% (45% among films), against a bar of 15% and 90% for predicting no change", "least_change_taken_as_resolved": "57%"}, "Tauc gap": {"bar": "missed, with an error in a change of 23%, against a bar of 9% and 39% for predicting no change", "least_change_taken_as_resolved": "26%"}, "mean bond length": {"bar": "missed, with an error in a change of 2.7% among films, against a bar of 2% and 22% for predicting no change", "least_change_taken_as_resolved": "4%"}, "mean coordination number": {"bar": "missed, with an error in a change of 13% (15% among films), against a bar of 10% and 69% for predicting no change", "least_change_taken_as_resolved": "17%"}}}, "atoms_in_the_cell": {"Al": 14, "N": 10, "O": 50, "Si": 22}, "density_g_per_cm3": 2.469, "youngs_modulus_gpa": 95.284, "mean_coordination": 4.111, "mean_bond_length_angstrom": 1.709, "formation_energy_ev_per_atom": -2.629, "bulk_modulus_gpa": 58.89, "shear_modulus_gpa": 38.723, "failures": [], "structure_from_the_learned_potential": {"cubic_cell_side_angstrom": 10.94, "positions_angstrom": {"Al": [[6.513, 0.474, 10.745], [1.624, 9.844, 7.378], [5.759, 8.448, 4.189], [6.596, 8.331, 7.226], [8.472, 6.705, 8.434], [5.17, 8.727, 1.454], [0.565, 6.549, 2.821], [9.494, 5.592, 5.918], [3.545, 10.559, 3.698], [0.41, 4.568, 0.235], [5.992, 3.931, 2.978], [2.923, 5.641, 9.542], [3.169, 0.653, 9.543], [2.38, 2.708, 0.211]], "N": [[0.163, 6.382, 0.849], [7.563, 3.078, 3.103], [6.262, 10.155, 7.259], [2.776, 10.077, 8.746], [3.67, 9.311, 0.458], [2.286, 7.348, 9.929], [4.296, 0.674, 2.405], [4.234, 8.712, 3.193], [2.467, 0.691, 0.366], [1.695, 7.364, 4.158]], "O": [[0.369, 4.858, 3.309], [2.948, 2.365, 6.716], [0.614, 2.843, 0.711], [1.404, 0.311, 6.251], [5.937, 10.225, 0.975], [9.113, 7.153, 9.953], [8.334, 6.264, 1.367], [10.247, 7.767, 3.049], [7.601, 10.87, 9.536], [10.439, 8.606, 5.677], [4.792, 0.725, 10.309], [6.341, 10.311, 4.502], [6.035, 7.351, 0.372], [4.703, 8.238, 9.148], [8.302, 1.254, 4.943], [2.997, 2.407, 9.299], [10.57, 2.342, 3.161], [0.025, 9.465, 8.059], [6.691, 7.01, 8.584], [0.229, 6.116, 6.019], [6.613, 7.963, 2.655], [4.682, 3.173, 3.715], [9.163, 2.064, 1.023], [2.214, 7.284, 1.782], [8.889, 10.704, 7.124], [2.023, 9.852, 2.747], [5.953, 5.455, 2.264], [5.465, 1.435, 5.909], [4.004, 10.279, 5.402], [0.161, 0.348, 1.621], [8.645, 9.506, 4.252], [6.662, 1.948, 0.755], [3.063, 3.047, 1.779], [4.66, 5.652, 9.883], [2.064, 4.488, 10.614], [9.698, 4.65, 10.653], [0.843, 9.123, 0.467], [5.091, 3.323, 7.724], [8.493, 8.229, 7.436], [9.467, 3.865, 4.981], [8.692, 6.775, 4.88], [6.002, 7.781, 5.723], [2.847, 4.749, 8.039], [1.969, 8.27, 6.68], [7.255, 1.773, 7.754], [7.908, 0.432, 2.552], [0.934, 2.918, 5.281], [2.716, 1.408, 4.172], [8.806, 5.387, 7.449], [7.029, 3.475, 5.758]], "Si": [[9.437, 8.098, 4.36], [1.045, 7.464, 5.696], [9.715, 9.31, 7.133], [5.509, 6.968, 9.729], [8.1, 2.868, 4.691], [4.185, 0.018, 0.814], [1.95, 1.686, 5.654], [3.69, 2.158, 2.947], [10.621, 1.861, 1.619], [6.187, 2.554, 6.831], [7.796, 1.92, 1.863], [2.611, 8.234, 3.071], [0.001, 3.559, 4.146], [1.344, 7.573, 0.362], [7.523, 0.173, 7.954], [5.433, 10.764, 5.922], [6.835, 6.653, 1.707], [3.265, 8.801, 9.763], [1.479, 10.44, 1.184], [7.853, 10.877, 4.063], [3.457, 3.296, 7.922], [9.485, 6.176, 0.207]]}}, "structure_relaxed_by_dft": {"cubic_cell_side_angstrom": 10.919, "positions_angstrom": {"Al": [[6.505, 0.48, 10.719], [1.623, 9.817, 7.368], [5.755, 8.435, 4.185], [6.577, 8.308, 7.22], [8.463, 6.691, 8.418], [5.169, 8.711, 1.448], [0.587, 6.536, 2.805], [9.475, 5.571, 5.906], [3.531, 10.547, 3.697], [0.401, 4.549, 0.228], [5.969, 3.942, 3.019], [2.913, 5.629, 9.524], [3.161, 0.658, 9.521], [2.372, 2.704, 0.214]], "N": [[0.157, 6.368, 0.838], [7.548, 3.095, 3.091], [6.251, 10.134, 7.251], [2.784, 10.058, 8.723], [3.668, 9.292, 0.453], [2.281, 7.338, 9.901], [4.279, 0.677, 2.399], [4.237, 8.692, 3.181], [2.464, 0.689, 0.359], [1.705, 7.349, 4.15]], "O": [[0.391, 4.848, 3.299], [2.938, 2.353, 6.713], [0.609, 2.83, 0.704], [1.39, 0.297, 6.242], [5.927, 10.212, 0.97], [9.089, 7.153, 9.939], [8.313, 6.237, 1.37], [10.24, 7.746, 3.034], [7.606, 10.852, 9.521], [10.425, 8.586, 5.665], [4.789, 0.72, 10.272], [6.331, 10.287, 4.495], [6.022, 7.325, 0.374], [4.703, 8.214, 9.131], [8.288, 1.261, 4.935], [2.992, 2.416, 9.291], [10.54, 2.341, 3.152], [0.029, 9.425, 8.053], [6.686, 6.981, 8.57], [0.228, 6.096, 5.997], [6.612, 7.967, 2.649], [4.66, 3.165, 3.738], [9.134, 2.061, 1.005], [2.195, 7.264, 1.777], [8.881, 10.686, 7.098], [2.027, 9.83, 2.737], [5.924, 5.463, 2.292], [5.451, 1.433, 5.898], [3.992, 10.253, 5.393], [0.154, 0.343, 1.625], [8.639, 9.492, 4.235], [6.626, 1.96, 0.746], [3.041, 3.047, 1.786], [4.648, 5.627, 9.865], [2.053, 4.484, 10.592], [9.667, 4.638, 10.626], [0.835, 9.104, 0.467], [5.08, 3.327, 7.712], [8.473, 8.213, 7.42], [9.451, 3.866, 4.969], [8.675, 6.758, 4.867], [5.989, 7.757, 5.715], [2.834, 4.756, 8.011], [1.975, 8.24, 6.681], [7.247, 1.776, 7.731], [7.885, 0.444, 2.542], [0.925, 2.908, 5.279], [2.706, 1.394, 4.174], [8.814, 5.366, 7.448], [7.006, 3.489, 5.736]], "Si": [[9.426, 8.082, 4.343], [1.061, 7.436, 5.686], [9.701, 9.288, 7.116], [5.503, 6.941, 9.71], [8.085, 2.872, 4.677], [4.184, 0.024, 0.809], [1.939, 1.677, 5.65], [3.677, 2.156, 2.95], [10.587, 1.855, 1.61], [6.175, 2.56, 6.814], [7.766, 1.934, 1.852], [2.62, 8.211, 3.063], [0.003, 3.555, 4.137], [1.334, 7.555, 0.349], [7.516, 0.174, 7.936], [5.423, 10.742, 5.915], [6.822, 6.644, 1.717], [3.265, 8.788, 9.74], [1.471, 10.423, 1.181], [7.842, 10.862, 4.052], [3.446, 3.299, 7.908], [9.461, 6.167, 0.209]]}}, "run_times": ["melt and quench on the learned potential PET-MAD-S 1.6 (with VASP's single points, to correct its pressure), 6 runs (96 to 104 atoms): 4,026 to 6,298 s each on 4 vCPUs (AMD EPYC, Intel Xeon).", "r²SCAN+rVV10 relaxation in VASP, 6 runs (96 to 104 atoms): 222 to 631 s each on 16 vCPUs (AMD EPYC, Intel Xeon).", "r²SCAN response to a field in VASP, 4 runs (96 to 104 atoms): 626 to 1,413 s each on 16 vCPUs (AMD EPYC, Intel Xeon).", "r²SCAN+rVV10 force constants in VASP, 4 runs (96 to 104 atoms): 410 to 995 s each on 16 vCPUs (AMD EPYC).", "r²SCAN+rVV10 elastic constants in VASP, 6 runs (96 to 104 atoms): 645 to 1,314 s each on 16 vCPUs (AMD EPYC).", "HSE06 levels in VASP, 4 runs (96 to 104 atoms): 70 to 163 s each on 16 vCPUs (AMD EPYC, Intel Xeon).", "r²SCAN optical spectrum in VASP, 4 runs (96 to 104 atoms): 363 to 518 s each on 16 vCPUs (AMD EPYC)."]}